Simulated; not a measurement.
{"formula": "LaAu5", "space_group": "F-43m", "property": "Bader charges", "method": {"name": "r²SCAN, with Bader's analysis of the density", "program": "our DFT code", "known_error": "In our tests on over 100 crystals, our DFT code's and VASP's mean charges of an element differed by 0.01 e in the median, and by about 0.3 e at most, in perchlorates, where our DFT code's match a calculation with all the electrons."}, "notes": ["Sites are numbered by element in the order of the structure's list, and are given only where an element's atoms differ by 0.05 e or more.", "A Bader charge is not an oxidation state: in a salt it's usually smaller, and in an alloy it also counts how the atoms share the space.", "Our own script averages the atoms' charges, and gives any maximum of the density on a bond between two like atoms of a non-metal or metalloid to those atoms.", "Electrons between the atoms, as in an electride, count as an atom's unless the density has a maximum there.", "The values leave out spin–orbit coupling."], "caution": "The crystal's structure or ground state is in some doubt; see the notes after the results.", "structure": {"cell": {"a": 7.88}, "sites": [["La", "4a", 0, 0, 0], ["Au", "4c", 0.25, 0.25, 0.25], ["Au", "16e", 0.6243, 0.6243, 0.6243]], "relaxed_in": "r²SCAN", "starting_structure": "a calculated one from the Alexandria database"}, "values": {"mean_charges_e": {"La": 1.73, "Au": -0.35}, "charges_of_unlike_sites_e": {"Au1": -0.42, "Au2": -0.33}, "mean_basin_volumes_Å3": {"La": 20.0, "Au": 20.5}}, "ground_state": {"method": "r²SCAN", "program": "our DFT code", "energy_above_hull_meV_per_atom": 25, "magnetic_order": "none"}, "notes_on_the_results": {"notes": ["The remaining notes are on the crystal's structure and ground state.", "Learned potentials relaxed some other structures of this formula and put them higher, and DFT didn't calculate them, so one may still be lower."]}, "run_times": {"this_property": ["Our DFT code, r²SCAN single point with Bader charges (6 atoms, 9×9×9 k-mesh): 15 s on 4 vCPUs (AMD EPYC)."]}}